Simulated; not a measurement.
{"material": "amorphous Sc₂O₃", "defect": "N in place of O", "method": "These results are calculated by density functional theory, in the hybrid HSE06 unless a key names another functional. The film is modelled by 6 periodic cells, with no surface, which were chosen from 11 for a low energy and a wide gap. First the learned potential PET-MAD-S 1.6 quenched them from the melt at about 300 K/ps, with springs to keep hot anions from pairing. r²SCAN then aged each by keeping whichever of over 100 local disturbances lowered it, and r²SCAN+rVV10 relaxed it to zero stress. Plain r²SCAN then relaxed its atoms once more. Each site is a random O atom of a cell. The film only relaxes about the defect, and isn't melted or annealed with it, so an impurity that was there during growth may be bonded otherwise. Our plane-wave PAW DFT code relaxed each charge at fixed volume and spin, first in r²SCAN (500 eV) from distorted starts and from the neighbouring charges' structures, and then in HSE06 (450 eV) from the best of those, at Γ. Spin–orbit coupling and zero-point motion are left out. Charged cells have Kumagai and Oba's correction, and vertical levels that of Gake et al., both in our own code, with the film's dielectric constants from perturbation theory in r²SCAN, at Γ in one to three of its cells.", "known_error": "In our tests, mostly on vacancies, H and main-group guests in oxides and nitrides, a site's thermodynamic level in HSE06 moved by 0.05 eV in VASP at the same structures (root mean square), by 0.2 in a cell four times as large, and by 0.2 with 60% more starts, which moved a mean of six sites by 0.1. Most hardly moved, and a few by 1 eV or more. Those starts moved HSE06's vertical levels by 0.4 eV, and formation energies in both HSE06 and r²SCAN by 0.2, apart from two sites in Si₃N₄. Where we compared them, HSE06's gaps of such cells lay from about 1.5 eV under measured ones (SiO₂ and AlN) to about 1 over (Nb₂O₅), so whether a level near an edge is in a real film's gap isn't settled.", "check_against_measurements": "In HSE06, eleven vertical levels in amorphous oxides were 0.9 eV from measured absorption, photoemission and detrapping energies (root mean square), which misses our bar of 0.6, though an absorption also has the attraction that these leave out. The error in a change was 1.2 eV, against 2.1 for predicting none. HSE06's thermodynamic levels in two silicate glasses failed against redox potentials in melts: under 80% of pairs were in order, and changes were worse than predicting none. A melt compensates each charge and these cells don't, and the errors follow the defect's charge, by about 1 eV for each unit.", "definitions": "A level is the Fermi level at which two relaxed charges are equal in energy, whatever barrier lies between them. A vertical level keeps the atoms of its first charge, and has no attraction between electron and hole. Each method's edges are its own highest filled and lowest empty levels of the same cell with nothing added. They can be tail states, and they and the film's own traps can lie on the miscoordinated atoms that a fast quench leaves. U is the level at which a charge gains an electron less that at which it loses one. It is given only at sites where every carrier is on or beside the defect, so its mean needn't be the difference of the mean levels. A carrier counts as spread if under about half of it lies in a sphere of 15 atoms' volume. So small a cell can't hold a shallow, hydrogen-like state. A state with no unpaired electron is spin-restricted. Each method has its own state of each charge, which is the lowest that it found, except that one with a spread carrier has to be 0.7 eV lower to count, and one with a carrier trapped elsewhere 0.5 eV. Charges that weren't tried can be lower, as the film itself can trap further carriers. A bond is any contact within 0.45 Å of the covalent radii's sum that no third atom bridges at over 80°. Formation energies have the Fermi level at the method's own valence edge, and exchange atoms with N₂ molecules and O₂ molecules. They leave out what the glass itself gained, where undoing the defect shows a gain.", "charges_tried": ["+1", "0", "−1"], "sites": 6, "levels": [{"charges": "+1/0", "above_valence_edge_in_hse06_ev": {"mean": 2.26, "standard_deviation": 0.29, "sites": 6}, "below_conduction_edge_in_hse06_ev": {"mean": 3.22, "standard_deviation": 0.18, "sites": 6}, "above_valence_edge_by_site_in_hse06_ev": [2.69, 2.41, 2.07, 2.27, 1.85, 2.26], "above_valence_edge_in_r2scan_ev": {"mean": 1.32, "standard_deviation": 0.32, "sites": 6}}, {"charges": "0/−1", "above_valence_edge_in_hse06_ev": {"mean": 1.92, "standard_deviation": 0.15, "sites": 6}, "below_conduction_edge_in_hse06_ev": {"mean": 3.56, "standard_deviation": 0.14, "sites": 6}, "above_valence_edge_by_site_in_hse06_ev": [1.83, 2.17, 1.92, 1.81, 1.78, 2.02], "above_valence_edge_in_r2scan_ev": {"mean": 1.2, "standard_deviation": 0.14, "sites": 6}}, {"charges": "+1/−1", "above_valence_edge_in_hse06_ev": {"mean": 2.09, "standard_deviation": 0.18, "sites": 6}, "below_conduction_edge_in_hse06_ev": {"mean": 3.39, "standard_deviation": 0.08, "sites": 6}, "above_valence_edge_by_site_in_hse06_ev": [2.26, 2.29, 2.0, 2.04, 1.82, 2.14], "above_valence_edge_in_r2scan_ev": {"mean": 1.26, "standard_deviation": 0.2, "sites": 6}}], "vertical_levels": [{"from_charge": "0", "to_charge": "+1", "above_valence_edge_in_hse06_ev": {"mean": 0.16, "standard_deviation": 0.26, "sites": 6}, "below_conduction_edge_in_hse06_ev": {"mean": 5.32, "standard_deviation": 0.25, "sites": 6}, "above_valence_edge_by_site_in_hse06_ev": [0.05, 0.23, 0.23, 0.1, -0.21, 0.57], "notes_on_hse06": ["At 1 of the 6 sites it lies within the valence band."]}, {"from_charge": "0", "to_charge": "−1", "above_valence_edge_in_hse06_ev": {"mean": 3.21, "standard_deviation": 0.23, "sites": 6}, "below_conduction_edge_in_hse06_ev": {"mean": 2.28, "standard_deviation": 0.24, "sites": 6}, "above_valence_edge_by_site_in_hse06_ev": [3.05, 3.32, 3.19, 3.01, 3.05, 3.62]}, {"from_charge": "−1", "to_charge": "0", "above_valence_edge_in_hse06_ev": {"mean": 0.75, "standard_deviation": 0.15, "sites": 6}, "below_conduction_edge_in_hse06_ev": {"mean": 4.74, "standard_deviation": 0.11, "sites": 6}, "above_valence_edge_by_site_in_hse06_ev": [0.68, 1.02, 0.72, 0.72, 0.57, 0.76]}], "u_by_charge_in_hse06_ev": {"0": {"mean": -0.34, "standard_deviation": 0.28, "sites": 6}}, "states_in_hse06": [{"charge": "+1", "sites_by_where_its_carriers_lie": {"on or beside the defect": 6}, "sites_where_it_is_the_lowest_of_the_charges_tried_somewhere_in_the_gap": 6, "sites_by_unpaired_electrons": {"0": 6}, "sites_with_a_new_bond_between_anions": {"N–O": 6}, "bonds_of_the_added_N": {"Sc": {"mean_number": 3.8, "mean_length_angstrom": 2.18}, "O": {"mean_number": 1.0, "mean_length_angstrom": 1.5}}, "formation_energy_in_hse06_ev": {"mean": 3.43, "standard_deviation": 0.29, "sites": 6}, "formation_energy_in_r2scan_ev": {"mean": 4.25, "standard_deviation": 0.33, "sites": 6}}, {"charge": "0", "sites_by_where_its_carriers_lie": {"on or beside the defect": 6}, "sites_where_it_is_the_lowest_of_the_charges_tried_somewhere_in_the_gap": 0, "sites_by_unpaired_electrons": {"1": 6}, "sites_by_element_with_most_spin": {"N": 6}, "spin_on_the_added_N_where_the_state_has_unpaired_electrons": {"mean": 0.81, "standard_deviation": 0.05, "sites": 6}, "bonds_of_the_added_N": {"Sc": {"mean_number": 3.8, "mean_length_angstrom": 2.18}}, "formation_energy_in_hse06_ev": {"mean": 5.69, "standard_deviation": 0.11, "sites": 6}, "formation_energy_in_r2scan_ev": {"mean": 5.58, "standard_deviation": 0.1, "sites": 6}}, {"charge": "−1", "sites_where_it_is_the_lowest_of_the_charges_tried_somewhere_in_the_gap": 6, "sites_by_unpaired_electrons": {"0": 6}, "bonds_of_the_added_N": {"Sc": {"mean_number": 4.0, "mean_length_angstrom": 2.08}}, "formation_energy_in_hse06_ev": {"mean": 7.61, "standard_deviation": 0.16, "sites": 6}, "formation_energy_in_r2scan_ev": {"mean": 6.77, "standard_deviation": 0.16, "sites": 6}}], "film": {"cells": 6, "atoms_in_a_cell": {"O": 63, "Sc": 42}, "atoms_of_all_its_cells_by_number_of_bonds_in_r2scan": {"O": {"3": 54, "4": 289, "5": 35}, "Sc": {"5": 50, "6": 171, "7": 31}}, "density_in_r2scan_rvv10_g_per_cm3": 3.82, "static_dielectric_constant_in_r2scan": 20.23, "electronic_dielectric_constant_in_r2scan": 4.37, "gap_in_hse06_ev": 5.48, "gap_in_r2scan_ev": 4.2, "cells_found_to_trap_one_hole_stably_with_nothing_added_in_hse06": "6 of 6", "level_of_that_hole_above_valence_edge_in_hse06_ev": {"mean": 0.9, "standard_deviation": 0.07, "sites": 6}, "cells_found_to_trap_one_electron_stably_with_nothing_added_in_hse06": "6 of 6", "level_of_that_electron_above_valence_edge_in_hse06_ev": {"mean": 4.99, "standard_deviation": 0.14, "sites": 6}}, "run_times": ["a batch of r²SCAN relaxations in our DFT code, 82 runs (105 atoms): 13 to 642 s each on 16 vCPUs (AMD EPYC).", "a batch of HSE06 relaxations in our DFT code, 36 runs (2 to 105 atoms): 13 to 313 s each on 16 vCPUs (AMD EPYC).", "a batch of HSE06 single points in our DFT code, 6 runs (105 atoms): 240 to 328 s each on 16 vCPUs (AMD EPYC)."]}